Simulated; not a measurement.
{"formula": "NiCo2AsO6", "space_group": "R3", "property": "magnetic ground state among collinear orders", "method": {"name": "r²SCAN+U (U = 2.4 eV on Ni and 2.3 eV on Co)", "program": "dft", "known_error": "On oxides and halides with a U in our tests, it told rightly whether a magnet has a net moment or is an antiferromagnet in 158 of 184, missed measured ordered moments by 0.3 μB on average, and gave an order to 10 of 11 that really have none. Its competing phases and elements may have used any of our builds. Put on one zero, their energies agreed within 0.13 meV per atom in nine of ten, but about one magnetic run in fifty ended in another state."}, "notes": ["The moments are spins alone, and a site's is that within a sphere whose radius is about 0.4 of its atom's shortest bond.", "A label such as Co1 counts that element's sites, in the structure's order.", "In our tests on oxides, the gap in r²SCAN with a U missed measured ones by 0.5 eV on average, and was about as often too wide as too narrow."], "caution": "Some of these results are doubtful; see the notes after them.", "structure": {"cell": {"a": 4.903, "c": 13.697}, "sites": [["Ni", "3a", 0, 0, 0], ["Co", "3a", 0, 0, 0.1985], ["Co", "3a", 0, 0, 0.721], ["As", "3a", 0, 0, 0.5173], ["O", "9b", 0.006, 0.375, 0.7815], ["O", "9b", 0.0401, 0.6813, 0.2666]], "relaxed_in": "r²SCAN+U (U = 2.4 eV on Ni and 2.3 eV on Co)", "starting_structure": "a calculated one from the Alexandria database"}, "values": {"magnetic_order": "antiferromagnetic", "kind_of_order_is_decided_in_this_method": true, "net_moment_μB_per_formula_unit": 0.0, "site_moments_μB": {"Ni": [1.68, -1.68], "Co1": [0.03, -0.03], "Co2": [2.56, -2.56], "O1": [0.06, -0.06], "O2": [0.05, -0.05]}, "list_of_orders": [{"order": "the ground state's order (spins opposed in none of the Co2–Ni pairs at 2.93 Å and all at 3.82 Å)", "energy_meV_per_magnetic_atom": -4.7}, {"order": "spins opposed in all of the Co2–Ni pairs at 2.93 Å and all at 3.82 Å", "energy_meV_per_magnetic_atom": -3.8}, {"order": "spins opposed in 2/3 of the Co2–Ni pairs at 2.93 Å and none at 3.82 Å", "energy_meV_per_magnetic_atom": -1.3}, {"order": "spins opposed in 1/3 of the Co2–Ni pairs at 2.93 Å and all at 3.82 Å", "energy_meV_per_magnetic_atom": -0.5}, {"order": "parallel spins", "energy_meV_per_magnetic_atom": 0}]}, "ground_state": {"method": "r²SCAN+U", "program": "dft", "energy_above_hull_meV_per_atom": 41}, "notes_on_the_results": {"notes": ["By their coarse meshes of k-points, the list's energies can be several meV off.", "Spins are parallel out to 2.93 Å, and opposed in all of the Co2–Ni pairs at 3.82 Å and in none of the Co2–Co2 pairs at 4.90 Å.", "This is the lowest state found from 14 collinear starts. The list's distances and energies, per magnetic atom, are from rougher runs with fewer k-points, on the structure relaxed from parallel spins. With the full k-points, and relaxed only where that promised a gain, this state lies 4.7 meV per magnetic atom below parallel spins. Relaxing this order promised next to no gain, so its structure is the one to which the parallel start relaxed. The list leaves out further states, from −0.3 up. The atoms that count as magnetic here are all of the Ni and half of the Co.", "The electrons with a U may settle in several states, and this is the lowest that a search found in this cell. A run that starts from free atoms' orbitals, with high parallel spins, ends instead in another insulating state. That lies 121 meV per atom above the lowest state that a search of the orbitals finds, with both on a starting guess that a learned potential had relaxed and DFT hadn't."]}}